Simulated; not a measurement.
{"formula": "Hf2Nb3Ga4", "space_group": "P2_1/c", "property": "Bader charges", "method": {"name": "r²SCAN, with Bader's analysis of the density", "program": "our DFT code", "known_error": "In our tests on over 100 crystals, our DFT code's and VASP's mean charges of an element differed by 0.01 e in the median, and by about 0.3 e at most, in perchlorates, where our DFT code's match a calculation with all the electrons."}, "notes": ["Sites are numbered by element in the order of the structure's list, and are given only where an element's atoms differ by 0.05 e or more.", "A Bader charge is not an oxidation state: in a salt it's usually smaller, and in an alloy it also counts how the atoms share the space.", "Our own script averages the atoms' charges, and gives any maximum of the density on a bond between two like atoms of a non-metal or metalloid to those atoms.", "Electrons between the atoms, as in an electride, count as an atom's unless the density has a maximum there.", "The values leave out spin–orbit coupling."], "structure": {"cell": {"a": 7.025, "b": 7.019, "c": 6.832, "beta": 110.02}, "sites": [["Hf", "4e", 0.3122, 0.1662, 0.4354], ["Nb", "2a", 0, 0, 0], ["Nb", "4e", 0.2458, 0.6885, 0.2562], ["Ga", "4e", 0.0215, 0.1275, 0.6339], ["Ga", "4e", 0.4256, 0.5306, 0.6459]], "relaxed_in": "r²SCAN", "starting_structure": "a calculated one from the Alexandria database"}, "values": {"mean_charges_e": {"Hf": 1.4, "Nb": 0.66, "Ga": -1.2}, "charges_of_unlike_sites_e": {"Nb1": 0.58, "Nb2": 0.7, "Ga1": -1.17, "Ga2": -1.22}, "mean_basin_volumes_Å3": {"Hf": 15.9, "Nb": 16.6, "Ga": 19.2}}, "ground_state": {"method": "r²SCAN", "program": "our DFT code", "energy_above_hull_meV_per_atom": 0, "magnetic_order": "none"}, "run_times": {"this_property": ["Our DFT code, r²SCAN single point with Bader charges (18 atoms, 280 k-points): 35 s on 16 vCPUs (AMD EPYC)."]}}